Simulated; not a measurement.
{"formula": "CdZnTe2", "space_group": "R3m", "property": "lattice thermal conductivity", "of": {"temperature_K": 300}, "method": {"name": "the phonons' Boltzmann equation with three-phonon, four-phonon and isotope scattering, and wave-like tunnelling between branches, on forces from r²SCAN+rVV10", "program": "The DFT code, phono3py 4.13 and FourPhonon 1.3, with our own scripts for the force constants", "known_error": "In our test of r²SCAN near 300 K on 44 crystals that are bonded in three dimensions, it lay typically 13% above single crystals' measured values and 50% above polycrystals', and one in ten was off by a factor of 2."}, "notes": ["Cd and Zn are ordered here on sites with like surroundings, over which a real sample may mix them at random. The conductivity is the ordered model's. Scattering by disorder is left out, so the disordered alloy's may be several times lower, above all where it mixes unlike masses.", "The conductivity is a mean over directions, for the perfect lattice as it is at 0 K, whether or not that survives to this temperature.", "The force constants were fitted to the forces in 150 randomly displaced supercells, with Born charges found by perturbation theory with r²SCAN.", "The strongest bonds set the cubic forces' share, which says little of a loosely held atom.", "The carriers' medians are weighted by the heat that each mode carries, and that of the free path needn't be the product of the other two. These medians follow whichever modes still carry the heat, so more scattering can raise them.", "Branches are counted from the lowest at each wavevector.", "The phonons' mesh has 3,249 wavevectors, and a listed mode's share of the heat is that of all its equivalent wavevectors together. The modes nearest Γ also stand for the longer waves that the mesh misses, so their shares, and those of the lowest frequencies, depend on the mesh. The four-phonon rates are sampled at random, so the lifetime and share of a mode that is scattered mostly that way can be far off.", "Tunnelling between branches is in the conductivity, and is left out of the shares of the heat and of the medians.", "The grains' walls are taken to scatter every phonon. The values by axis within one grain have the bulk crystal's tunnelling.", "An element's sites are numbered in the order in which the structure lists them.", "Wavevectors q are in the reciprocal axes of the conventional cell.", "The values leave out spin–orbit coupling.", "The remaining notes are on the crystal's structure and ground state.", "The gap in r²SCAN+rVV10 is typically 20 to 30% too narrow, by our tests.", "With spin–orbit coupling a gap in r²SCAN+rVV10 is usually too narrow, so it needn't be nearer the real one than the gap without."], "structure": {"cell": {"a": 4.446, "c": 21.933}, "sites": [["Cd", "3a", 0, 0, 0], ["Zn", "3a", 0, 0, 0.4977], ["Te", "3a", 0, 0, 0.128], ["Te", "3a", 0, 0, 0.6176]], "relaxed_in": "r²SCAN+rVV10", "starting_structure": "a calculated one from the Alexandria database"}, "values": {"conductivity_W_per_m_K": 5.2, "conductivity_by_axis_W_per_m_K": {"a": 5.3, "b": 5.3, "c": 4.9}, "isotopically_pure_conductivity_W_per_m_K": 5.3, "conductivity_in_100_nm_grains_W_per_m_K": 2.9, "conductivity_by_axis_within_one_100_nm_grain_W_per_m_K": {"a": 3.2, "b": 3.2, "c": 2.5}, "frequency_below_which_heat_is_carried_in_100_nm_grains_cm-1": {"50%": 41, "90%": 91}, "percent_of_heat_by_the_lowest_three_branches_in_100_nm_grains": 56, "lattice_thermal_diffusivity_mm2_per_s": 4.0, "isochoric_heat_capacity_MJ_per_m3_K": 1.28, "heat_carriers": {"median_free_path_nm": 71, "median_speed_km_per_s": 1.7, "median_lifetime_ps": 46, "percent_of_heat_capacity_that_carries_half_the_heat": 1.6}, "frequency_below_which_heat_is_carried_cm-1": {"50%": 32, "90%": 73}, "percent_of_heat_by_frequency_cm-1": {"0 to 10": 8, "10 to 20": 19, "20 to 30": 21, "30 to 40": 18, "40 to 50": 10, "50 to 60": 8, "60 to 70": 4, "70 to 80": 3, "80 to 90": 2, "90 to 100": 2, "over 100": 4}, "percent_of_heat_by_branch": {"1": 23, "2": 27, "3": 19, "4": 10, "5": 17, "6": 2, "7 to 12": 2}, "modes_that_carry_the_most_heat": [{"branch": 3, "at": "q = (1/19, 0, 0)", "equivalent_wavevectors": 6, "frequency_cm-1": 16, "speed_km_per_s": 3.6, "lifetime_ps": 150, "percent_of_heat": 4.0}, {"branch": 2, "at": "q = (1/19, 0, 0)", "equivalent_wavevectors": 6, "frequency_cm-1": 8, "speed_km_per_s": 1.8, "lifetime_ps": 390, "percent_of_heat": 2.6}, {"branch": 3, "at": "q = (1/19, 0, 1/3)", "equivalent_wavevectors": 6, "frequency_cm-1": 23, "speed_km_per_s": 3.4, "lifetime_ps": 110, "percent_of_heat": 2.5}, {"branch": 1, "at": "q = (1/19, 0, 0)", "equivalent_wavevectors": 6, "frequency_cm-1": 8, "speed_km_per_s": 1.9, "lifetime_ps": 340, "percent_of_heat": 2.5}, {"branch": 3, "at": "q = (0, 1/19, 1/3)", "equivalent_wavevectors": 6, "frequency_cm-1": 24, "speed_km_per_s": 3.4, "lifetime_ps": 82, "percent_of_heat": 1.9}, {"branch": 1, "at": "q = (1/19, 0, 1/3)", "equivalent_wavevectors": 6, "frequency_cm-1": 12, "speed_km_per_s": 1.8, "lifetime_ps": 230, "percent_of_heat": 1.5}, {"branch": 1, "at": "q = (1/19, 1/19, 1/3)", "equivalent_wavevectors": 12, "frequency_cm-1": 16, "speed_km_per_s": 1.9, "lifetime_ps": 120, "percent_of_heat": 1.4}, {"branch": 2, "at": "q = (1/19, 0, 1/3)", "equivalent_wavevectors": 6, "frequency_cm-1": 13, "speed_km_per_s": 1.8, "lifetime_ps": 210, "percent_of_heat": 1.4}], "heat_capacity_weighted_anharmonic_linewidth_percent_of_frequency": 1.6, "cubic_forces_at_classical_thermal_displacements_percent_of_harmonic": 23, "four_phonon_percent_of_heat_carrying_phonons_scattering": 25, "tunnelling_percent_of_conductivity": 1}, "measured": ["Measured on Cd0.5Zn0.5Te (alloy, F-43m): thermal conductivity 2.473 W/(m K) (295 K, photopyroelectric diffusivity and effusivity)."], "ground_state": {"method": "r²SCAN+rVV10", "program": "dft", "energy_above_hull_meV_per_atom": 21, "magnetic_order": "none"}, "notes_on_the_results": {"notes": ["The conductivity would be 39% higher without four-phonon scattering, and 2% lower in the relaxation-time approximation.", "Our own correction for the longest sound waves, which phono3py's mesh samples poorly, gives 9% of the conductivity.", "By the fitted force constants, the lowest optical mode at Γ is 33 cm⁻¹, moving the atoms mostly perpendicular to c, with 55% of its kinetic energy on Te (35% on Te1 and 20% on Te2), 25% on Cd and 21% on Zn; and the lowest mode of the waves that double the cell, at q = (0, 0, 3/2), is 25 cm⁻¹, moving the atoms mostly perpendicular to c, with 52% of its kinetic energy on Te (39% on Te2 and 14% on Te1) and 39% on Cd. Under 40 cm⁻¹ the fit can be off by tens of cm⁻¹, and can hide a weak instability.", "A separate calculation of its harmonic spectrum, by frozen waves, found no imaginary mode at its own wavevectors.", "The remaining notes are on the crystal's structure and ground state.", "Another structure of this formula, one from the Materials Project in space group I-42d, lies 18 meV per atom below the crystal."]}, "run_times": {"this_property": ["Drawing of randomly displaced supercells: 1 s on 4 vCPUs (AMD EPYC).", "r²SCAN+rVV10 single point, 98 runs: from 10 s (24 atoms, 12 k-points) to 26 s (32 atoms, 18 k-points) on 16 vCPUs (AMD EPYC), summing to 22 min.", "r²SCAN+rVV10 single point, 56 runs: from 11 s (16 atoms, 2×2×2 k-mesh) to 24 s (20 atoms, 12 k-points) on 4 vCPUs (AMD EPYC), summing to 18 min.", "r²SCAN DFPT permittivity and Born charges with their ground state (4 atoms, 196 k-points, 784-point k-mesh for the density and further k-points of its own for the field's response): 57 s on 4 vCPUs (AMD EPYC).", "phono3py and FourPhonon, phonon Boltzmann transport with three-phonon scattering and randomly sampled four-phonon processes, after a fit of force constants to given forces (4 atoms, 3,249 three-phonon q-points): 2.1 min on 16 vCPUs (Intel Xeon).", "Together these used 7.6 vCPU-hours."]}}